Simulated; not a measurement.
{"formula": "InCrAsO6", "space_group": "P4_2nm", "property": "effective masses", "method": {"name": "r²SCAN+U without spin–orbit coupling or phonons, as the bare bands' conductivity masses, averaged over each edge's carriers at 300 K", "program": "The DFT code and BoltzTraP2 26.3.1"}, "notes": ["A carrier's mass is the harmonic mean over directions.", "The distance to the next band is the least at one k-point, among the states within 0.1 eV of the edge.", "A density-of-states mass is that of one band with both spins which would hold as many carriers.", "Spin–orbit coupling on its heavy atoms can change the masses markedly.", "The moments are held in their order, which a real crystal may have lost at 300 K. Another order, even of nearly the same energy, can halve or double a heavy mass.", "These masses can depend strongly on the U, and with the same U two codes differed by a quarter in one of our tests. Real carriers in such a crystal may hop as small polarons, which are left out.", "The remaining notes are on the crystal's structure and ground state.", "r²SCAN+U can choose the wrong magnetic order, or give one to a crystal that really has none."], "caution": "Some of these results are doubtful; see the notes after them.", "values": {"electron_mass_mₑ": 6.8, "electron_masses_by_direction_mₑ": {"in the ab plane": 4.8, "along c": 36}, "electron_density_of_states_mass_mₑ": 5.7, "effective_density_of_conduction_states_at_300_K_per_cm3": 3.4e+20, "conduction_bottom_at": "Γ", "distance_to_the_next_conduction_band_of_its_spin_eV": 0.0, "distance_to_the_conduction_bottom_of_the_other_spin_eV": 1.85, "hole_mass_mₑ": 2.7, "hole_masses_by_direction_mₑ": {"in the ab plane": 2.4, "along c": 3.8}, "hole_density_of_states_mass_mₑ": 2.7, "effective_density_of_valence_states_at_300_K_per_cm3": 1.1e+20, "valence_top_at": "Γ", "distance_to_the_next_valence_band_of_its_spin_eV": 0.0, "distance_to_the_valence_top_of_the_other_spin_eV": 0.17}, "structure": {"cell": {"a": 4.548, "c": 9.026}, "sites": [["In", "2a", 0, 0, 0], ["Cr", "2a", 0, 0, 0.3306], ["As", "2a", 0, 0, 0.6638], ["O", "4c", 0.1767, 0.1767, 0.5041], ["O", "4c", 0.2036, 0.2036, 0.8133], ["O", "4c", 0.2166, 0.2166, 0.1777]], "relaxed_in": "r²SCAN+U (U = 1 eV on Cr)", "starting_structure": "a calculated one from the Alexandria database"}, "ground_state": {"method": "r²SCAN+U", "program": "dft", "energy_above_hull_meV_per_atom": 127, "magnetic_order": "ferromagnetic"}, "notes_on_the_results": {"notes": ["The gap of these bands, 0.40 eV, is well under HSE06's, 1.72, but HSE06 can overstate the gaps of such compounds, so either may be the nearer.", "The real crystal may be a metal, without these band edges.", "The remaining notes are on the crystal's structure and ground state.", "In our tests on oxides of tetravalent or pentavalent Cr, so narrow a gap in r²SCAN with a U was typically a quarter of HSE06's. So it may be several times too narrow, though the only one that we could set against measurement was too wide."], "on_the_method": {"known_error": "We have no test on magnets or on bands as narrow as its electrons', whose masses depend strongly on the functional and the U, and whose real carriers often hop as small polarons."}}, "run_times": {"this_property": ["r²SCAN+U single point with band energies, 6 runs (18 atoms, 256 k-points, spin-polarised): from 16 s (bands at 40 k-points) to 65 s (bands at 320 k-points) on 16 vCPUs (AMD EPYC), summing to 3.9 min.", "BoltzTraP2, band interpolation and Boltzmann transport (18 atoms, 8 bands, 409 irreducible k-points): 14 s on 4 vCPUs (AMD EPYC).", "Together these used 63 vCPU-minutes."]}}